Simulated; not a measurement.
{"material": "amorphous SiO₂/largely crystalline HfO₂ with an oxide layer of 50% Ba and 50% Yb", "family": "dipole layers between amorphous silica and largely crystalline hafnia", "design": {"dopant": "Ba", "codopant": "Yb", "share": 50}, "added_cations_1e14_per_cm2": {"Ba": 3.63, "Yb": 3.63}, "method": "Learned potentials made this structure. NEP89 quenched the two films, and PET-MAD relaxed them, and then, with every mass set to 25 u, melted the middle of the stack at 5000 K, held it at 3200 K for 4.5 ps, cooled it to 1400 K in 9 ps and then to 100 K, and relaxed it. r²SCAN in VASP at 420 eV (PAW, Γ point, dipole correction) then relaxed it for up to 12 steps, towards 0.12 eV/Å. Atoms tagged 0 stayed where the potentials put them, and those tagged 2 moved as one body. A threshold shift is the vacuum step of a blank, which is the same stack with a layer of HfO₂, less this stack's. The learned potential is poor for open 4f shells, so it melted Lu in place of Yb, and only the DFT relaxation tells the two apart. There Yb is trivalent, with its 4f electrons held in the core, so their levels are left out of the gap. Our DFT code has no PAW file of Eu, Gd or Yb with 4f in the core, so VASP calculated these cells. The undoped ones are our DFT code's.", "check_against_measurements": "This method missed its check: for six elements, differences between mean shifts were 0.32 V off, where 0.25 was allowed and predicting no change gives 0.44. That supports a large change's direction, and not its size. The other quantities are unchecked. No measured shift was compared for Ba. No measured shift was compared for Yb.", "limits": "There is no silicon channel, gate metal or fixed charge, and the layer was put at the interface by hand. The potentials have no explicit long-range electrostatics. PET-MAD's energies favour large dipoles more than r²SCAN's do, so it probably exaggerates differences between layers. The slab's free faces can set its gap. The melt's height is fixed by an assumed volume for each oxide, which the added thickness mostly repeats.", "note": "This is one small glass. Its step scatters from glass to glass by 0.6 to 1.2 V, depending on the layer, so only the mean of many is a prediction. A state's shares are of its weight inside VASP's PAW spheres, and another division would give other shares.", "zero_of_the_shifts": "The blank only adds HfO₂ to HfO₂, which should shift nothing, yet its vacuum step lies 0.26 ± 0.05 V from that of the stack with no layer, for an unknown cause. So the zero of these shifts is unsure by about that much, and those from the blank were mostly more negative than the measured ones.", "threshold_shift_of_all_cells_V": {"mean": -0.922, "standard_error": 0.08, "cells": 127, "mean_from_the_stack_with_no_layer": -0.654}, "r2SCAN": {"vacuum_step_hafnia_less_silica_eV": -0.981, "slab_gap_eV": 4.149, "highest_filled_state_shares": {"O": 0.94, "Si": 0.01, "Hf": 0.0, "Ba": 0.05, "Yb": 0.0}, "lowest_empty_state_shares": {"O": 0.16, "Si": 0.0, "Hf": 0.79, "Ba": 0.01, "Yb": 0.03}, "threshold_shift_V": -0.963, "largest_force_left_eV_per_angstrom": 0.766, "dopants": {"Ba": {"effective_coordination_number": 6.26, "oxygen_bond_angstrom": 2.759, "share_of_its_oxygens_on_Si": 0.54, "share_of_its_oxygens_on_Hf": 0.54}, "Yb": {"effective_coordination_number": 5.79, "oxygen_bond_angstrom": 2.238, "share_of_its_oxygens_on_Si": 0.36, "share_of_its_oxygens_on_Hf": 0.73}}, "Si_O_Si_bridges": 42, "oxygens_on_one_Si": 12, "O_O_bonds": 0}, "structure_from_the_learned_potentials": {"cell_angstrom": [10.5, 10.5, 29.0], "elements": "O O O O O Si Si O Si Si Si Si O O O O O O Si O O O Si O Si Si O Si Si O O O O O O Si O O O O Si O O O O Si Si Si O O O Si Si Si O O O O O O O Si O O O Si O O Si Si O O Hf Hf O Hf Hf O Hf O O O O O Hf O O O O Hf O O Hf Hf Hf Hf Hf O Hf O O Hf Hf O O O O O O O O Hf O O Hf O Hf O O O O O Hf O O Hf O O O O O Hf O O O O Hf O Hf O O O Hf O Ba O Ba Ba O O O Yb Yb O Yb Yb Ba O O O O O", "tags": "111000101010110100111100010011000101110011101011010100111101110001110000212121122211121111122121111122212111222222222221211111122122211121121222111111111111111111", "positions_angstrom": [[7.102, 0.668, 9.681], [1.433, 8.025, 10.07], [0.293, 9.007, 12.254], [3.056, 2.138, 5.2], [9.836, 2.84, 7.492], [6.588, 8.017, 8.449], [9.237, 6.42, 12.857], [6.633, 6.939, 7.245], [2.84, 8.211, 9.279], [5.746, 5.693, 6.757], [5.453, 5.81, 13.642], [9.728, 3.36, 5.938], [9.264, 9.978, 10.434], [3.253, 1.396, 13.768], [7.892, 8.933, 8.294], [2.696, 2.354, 11.331], [4.562, 0.267, 6.367], [6.863, 2.815, 7.432], [6.62, 7.527, 11.494], [0.255, 3.542, 11.484], [7.824, 2.542, 11.381], [6.693, 7.25, 9.884], [1.737, 2.535, 6.033], [1.404, 1.349, 7.109], [3.181, 6.99, 6.612], [0.901, 7.674, 11.569], [0.522, 5.616, 8.441], [4.098, 9.515, 7.233], [9.871, 10.286, 11.918], [3.561, 10.451, 11.505], [2.936, 9.624, 8.385], [5.341, 8.984, 8.123], [10.031, 4.957, 6.063], [0.42, 1.072, 11.934], [1.696, 6.51, 6.211], [1.09, 2.268, 11.022], [3.931, 8.14, 10.488], [4.05, 8.654, 13.231], [3.284, 7.019, 8.247], [5.412, 4.876, 8.118], [3.718, 1.419, 12.186], [0.691, 1.844, 9.514], [6.503, 6.488, 14.731], [1.871, 3.975, 6.802], [5.573, 6.491, 12.157], [6.883, 3.196, 5.838], [3.053, 7.498, 13.777], [2.313, 1.83, 15.162], [3.531, 8.483, 6.111], [3.912, 6.15, 14.166], [0.426, 2.668, 5.077], [4.378, 9.087, 11.7], [5.512, 3.273, 8.232], [0.095, 1.511, 8.065], [10.27, 6.502, 11.532], [8.031, 7.38, 12.22], [2.06, 7.134, 12.569], [2.456, 8.053, 15.163], [6.562, 4.777, 5.708], [5.374, 1.595, 11.95], [8.826, 0.3, 13.013], [8.388, 10.279, 9.102], [9.449, 0.382, 7.967], [4.343, 6.039, 6.032], [8.344, 2.953, 5.23], [6.538, 1.867, 10.726], [5.662, 2.851, 9.762], [6.021, 9.059, 11.692], [0.892, 5.282, 6.903], [4.426, 1.811, 5.99], [4.299, 2.592, 7.414], [5.72, 2.302, 5.142], [7.469, 1.76, 23.493], [0.781, 3.168, 19.707], [2.216, 0.617, 23.912], [0.456, 7.848, 19.68], [3.968, 1.767, 23.492], [5.699, 9.524, 20.195], [9.187, 0.06, 18.666], [2.213, 5.87, 23.92], [0.466, 3.02, 21.914], [9.216, 8.31, 23.861], [7.486, 9.32, 18.246], [5.873, 4.278, 13.645], [3.956, 5.414, 19.797], [5.721, 0.616, 23.915], [3.998, 5.047, 17.895], [5.499, 8.741, 15.928], [3.108, 3.06, 15.824], [7.43, 7.9, 19.729], [0.259, 3.908, 17.938], [0.463, 5.546, 22.105], [3.964, 7.02, 23.49], [1.932, 0.409, 18.512], [9.216, 9.678, 22.383], [7.494, 4.592, 14.988], [7.236, 3.098, 19.769], [7.506, 6.63, 18.009], [9.149, 5.326, 18.33], [9.144, 0.634, 16.775], [9.214, 5.868, 23.923], [0.465, 1.763, 23.493], [5.717, 9.681, 22.387], [7.709, 1.153, 19.466], [5.716, 5.872, 23.919], [2.169, 9.653, 20.171], [3.917, 10.173, 18.309], [2.24, 4.421, 20.308], [7.468, 0.295, 22.095], [5.715, 3.059, 23.867], [9.217, 3.055, 23.875], [2.215, 9.684, 22.384], [2.213, 8.311, 23.856], [0.465, 8.272, 21.903], [7.466, 7.017, 23.492], [0.465, 0.298, 22.097], [9.216, 4.427, 22.4], [7.475, 3.018, 21.914], [5.712, 8.313, 23.862], [0.438, 9.348, 18.202], [3.967, 8.272, 21.904], [0.166, 1.268, 19.318], [3.893, 8.513, 19.655], [5.36, 7.031, 19.57], [6.089, 4.509, 16.417], [3.72, 9.231, 16.344], [9.15, 6.784, 19.946], [7.471, 8.267, 21.905], [3.965, 5.545, 22.107], [0.207, 6.682, 17.998], [3.969, 0.298, 22.099], [5.716, 4.433, 22.397], [2.218, 3.058, 23.867], [5.751, 4.483, 20.291], [9.267, 4.092, 20.188], [5.494, 2.233, 19.05], [0.464, 7.019, 23.489], [2.415, 2.247, 18.772], [5.976, 0.381, 18.519], [9.215, 0.612, 23.913], [3.675, 7.765, 17.637], [7.468, 5.544, 22.106], [2.213, 4.431, 22.396], [3.968, 3.02, 21.91], [9.212, 4.807, 9.673], [2.385, 0.505, 16.239], [6.664, 0.451, 14.447], [9.359, 8.231, 16.106], [8.712, 4.898, 13.106], [9.23, 9.24, 20.251], [2.48, 7.023, 19.891], [9.596, 2.674, 16.435], [5.609, 6.583, 16.977], [5.606, 1.052, 16.68], [4.747, 3.067, 17.16], [9.316, 2.632, 12.881], [1.823, 5.429, 16.338], [9.913, 7.048, 14.128], [8.213, 2.702, 14.766], [8.045, 3.52, 18.033], [9.076, 5.045, 16.197], [0.758, 2.29, 14.925]]}, "structure_after_r2SCAN": {"cell_angstrom": [10.5, 10.5, 29.0], "elements": "O O O O O Si Si O Si Si Si Si O O O O O O Si O O O Si O Si Si O Si Si O O O O O O Si O O O O Si O O O O Si Si Si O O O Si Si Si O O O O O O O Si O O O Si O O Si Si O O Hf Hf O Hf Hf O Hf O O O O O Hf O O O O Hf O O Hf Hf Hf Hf Hf O Hf O O Hf Hf O O O O O O O O Hf O O Hf O Hf O O O O O Hf O O Hf O O O O O Hf O O O O Hf O Hf O O O Hf O Ba O Ba Ba O O O Yb Yb O Yb Yb Ba O O O O O", "tags": "111000101010110100111100010011000101110011101011010100111101110001110000212121122211121111122121111122212111222222222221211111122122211121121222111111111111111111", "positions_angstrom": [[7.118, 0.621, 9.675], [1.439, 8.004, 10.027], [0.312, 8.862, 12.231], [3.056, 2.138, 5.2], [9.836, 2.84, 7.492], [6.588, 8.017, 8.449], [9.29, 6.229, 12.785], [6.633, 6.939, 7.245], [2.846, 8.206, 9.265], [5.746, 5.693, 6.757], [5.426, 5.724, 13.458], [9.728, 3.36, 5.938], [9.328, 9.895, 10.376], [3.103, 1.289, 13.593], [7.892, 8.933, 8.294], [2.79, 2.321, 11.184], [4.562, 0.267, 6.367], [6.863, 2.815, 7.432], [6.698, 7.49, 11.474], [0.363, 3.452, 11.588], [7.9, 2.471, 11.326], [6.775, 7.24, 9.868], [1.737, 2.535, 6.033], [1.404, 1.349, 7.109], [3.181, 6.99, 6.612], [0.911, 7.552, 11.494], [0.522, 5.616, 8.441], [4.098, 9.515, 7.233], [9.976, 10.18, 11.84], [3.664, 10.423, 11.353], [2.936, 9.624, 8.385], [5.341, 8.984, 8.123], [10.031, 4.957, 6.063], [0.573, 0.916, 11.805], [1.696, 6.51, 6.211], [1.173, 2.217, 10.999], [3.979, 8.104, 10.425], [4.051, 8.637, 13.117], [3.284, 7.019, 8.247], [5.412, 4.876, 8.118], [3.76, 1.37, 12.079], [0.66, 1.942, 9.491], [6.528, 6.304, 14.556], [1.871, 3.975, 6.802], [5.566, 6.486, 12.033], [6.883, 3.196, 5.838], [3.058, 7.458, 13.637], [2.047, 1.68, 14.891], [3.531, 8.483, 6.111], [3.941, 6.133, 14.09], [0.426, 2.668, 5.077], [4.453, 9.059, 11.609], [5.512, 3.273, 8.232], [0.095, 1.511, 8.065], [10.265, 6.391, 11.425], [8.071, 7.288, 12.282], [2.117, 6.985, 12.42], [2.384, 8.073, 14.943], [6.562, 4.777, 5.708], [5.421, 1.545, 11.931], [8.93, 0.214, 12.918], [8.406, 10.254, 9.094], [9.449, 0.382, 7.967], [4.343, 6.039, 6.032], [8.344, 2.953, 5.23], [6.578, 1.836, 10.711], [5.691, 2.822, 9.753], [6.1, 9.025, 11.671], [0.892, 5.282, 6.903], [4.426, 1.811, 5.99], [4.299, 2.592, 7.414], [5.72, 2.302, 5.142], [7.173, 1.529, 23.067], [0.519, 2.944, 19.317], [1.92, 0.385, 23.487], [0.18, 7.698, 19.291], [3.672, 1.535, 23.067], [5.405, 9.33, 19.81], [8.842, -0.204, 18.218], [1.917, 5.639, 23.495], [0.17, 2.788, 21.488], [8.92, 8.078, 23.436], [7.157, 9.075, 17.916], [5.776, 4.182, 13.352], [3.671, 5.213, 19.402], [5.425, 0.385, 23.49], [3.712, 4.861, 17.505], [5.446, 8.465, 15.644], [2.725, 2.958, 15.58], [7.119, 7.649, 19.37], [0.078, 3.833, 17.617], [0.168, 5.314, 21.68], [3.668, 6.789, 23.064], [1.619, 0.161, 18.07], [8.921, 9.446, 21.958], [7.322, 4.331, 14.786], [6.981, 2.875, 19.358], [7.211, 6.379, 17.696], [8.916, 5.152, 18.016], [8.539, 0.33, 16.326], [8.918, 5.637, 23.497], [0.169, 1.532, 23.068], [5.421, 9.45, 21.962], [7.432, 0.941, 19.097], [5.42, 5.641, 23.494], [1.795, 9.38, 19.743], [3.615, 10.02, 18.04], [1.944, 4.225, 19.895], [7.172, 0.064, 21.669], [5.419, 2.827, 23.442], [8.921, 2.823, 23.45], [1.919, 9.452, 21.958], [1.917, 8.08, 23.43], [0.169, 8.04, 21.478], [7.171, 6.786, 23.067], [0.169, 0.067, 21.672], [8.92, 4.196, 21.975], [7.179, 2.786, 21.488], [5.416, 8.081, 23.436], [0.084, 9.185, 17.806], [3.671, 8.041, 21.478], [-0.263, 1.269, 18.316], [3.599, 8.3, 19.27], [5.075, 6.811, 19.266], [5.83, 4.238, 16.087], [3.748, 9.232, 16.042], [8.877, 6.604, 19.603], [7.175, 8.036, 21.48], [3.669, 5.313, 21.681], [-0.113, 6.558, 17.635], [3.673, 0.067, 21.674], [5.42, 4.201, 21.972], [1.922, 2.826, 23.442], [5.456, 4.23, 19.872], [8.96, 3.883, 19.811], [5.268, 2.035, 18.563], [0.168, 6.788, 23.064], [2.128, 1.902, 18.686], [5.681, 0.153, 18.201], [8.919, 0.38, 23.488], [3.581, 7.687, 17.294], [7.172, 5.313, 21.681], [1.917, 4.199, 21.971], [3.672, 2.789, 21.485], [9.278, 4.594, 9.692], [2.11, 0.389, 15.972], [6.738, 0.221, 14.31], [8.691, 7.873, 15.738], [8.679, 4.738, 12.973], [8.951, 9.072, 19.855], [2.202, 6.814, 19.449], [9.369, 2.343, 16.356], [5.32, 6.364, 16.62], [5.07, 0.61, 16.3], [4.418, 2.918, 16.807], [9.414, 2.455, 12.88], [1.374, 5.408, 15.836], [10.096, 6.735, 14.046], [8.103, 2.492, 14.598], [7.863, 3.28, 17.641], [8.869, 4.957, 15.926], [0.47, 2.071, 14.62]]}, "run_times": ["melt and quench of 2 cells with the learned potential PET-MAD, 64 runs (162 atoms): 2,030 to 5,521 s each on 4 vCPUs (AMD EPYC, Intel Xeon).", "r²SCAN relaxation in VASP, 128 runs (162 atoms): 865 to 6,816 s each on 16 vCPUs (AMD EPYC, Intel Xeon).", "HSE06 single point in VASP, 4 runs (162 atoms): 1,138 to 2,024 s each on 16 vCPUs (AMD EPYC, Intel Xeon)."]}